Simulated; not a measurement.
{"formula": "SrMgH4", "space_group": "Cmc2_1", "property": "large polarons", "method": {"name": "r²SCAN, by Fröhlich's model and Feynman's solution of it, from the band masses, the Born charges and the vibrations at Γ", "program": "dft", "known_error": "In our tests on six simple semiconductors and halides, the electrons' coupling lay within 20% of the value that follows from measurements in five (listed by Devreese, arXiv:cond-mat/0004497) and was half of it in CuCl (whose measured phonon we took from memory), and holes, edges of d or f bands and compounds of Pb, Bi or Po weren't tested."}, "notes": ["Masses are in electron masses, at the polar phonons' energy from each band edge, and α is the Fröhlich coupling. The model leaves out short-range forces, which can trap a carrier whatever its α.", "Here k is in the reciprocal vectors of the cell that is given.", "The remaining notes are on the crystal's structure and ground state.", "The gap in r²SCAN is typically 20 to 30% too narrow, by our tests."], "caution": "The crystal's structure or ground state is in some doubt; see the notes after the results.", "values": {"electron_frohlich_coupling": 2.21, "electron_polaron_binding_meV": 215, "electron_polaron_mass_m_e": 1.6, "hole_frohlich_coupling": 2.18, "hole_polaron_binding_meV": 212, "hole_polaron_mass_m_e": 1.4, "mean_longitudinal_polar_phonon_meV": 95}, "structure": {"cell": {"a": 3.956, "b": 13.513, "c": 5.562}, "sites": [["Sr", "4a", 0, 0.1515, 0], ["Mg", "4a", 0, 0.4153, 0.0444], ["H", "4a", 0, 0.0752, 0.5733], ["H", "4a", 0, 0.3, 0.2464], ["H", "4a", 0, 0.3338, 0.7682], ["H", "4a", 0, 0.4616, 0.3858]], "relaxed_in": "r²SCAN", "starting_structure": "a calculated one from the Materials Project"}, "ground_state": {"method": "r²SCAN", "program": "dft", "energy_above_hull_meV_per_atom": 0, "magnetic_order": "none"}, "notes_on_the_results": {"notes": ["ε∞ is 3.80 and ε₀ is 12.2, and 1/ε∞ − 1/ε₀, as a mean over directions, is 0.180. The longitudinal polar modes that screen most lie between 24 and 162 meV. One mean stands for them only roughly.", "Electrons, at a point near k = (0.29, 0, 0): the conductivity mass is 1.0, and α uses ⟨√m⟩² = 0.92. Summed over the polar modes, α is 2.21, and with a mean phonon of 95 meV the length √(ħ/2mω) is 6.6 Å. The polaron is bound by 215 meV, and its mass is 1.6. Another valley at a point near k = (0.3, 1, 0), 0.05 eV further from the gap, is left out.", "Holes, at the zone-boundary point k = (0, 1, 0): the conductivity mass is 0.94, and α uses ⟨√m⟩² = 0.89. Summed over the polar modes, α is 2.18, and with a mean phonon of 95 meV the length √(ħ/2mω) is 6.7 Å. The polaron is bound by 212 meV, and its mass is 1.4.", "Each band within 0.12 eV of an edge is calculated out to 0.4 Å⁻¹ from it, and interpolated smoothly between the calculated directions. The conductivity mass is from the carriers' mean squared speed in those bands, by Boltzmann's weights. Their kT is set to two fifths of the phonons' energy, so that a parabolic band's current would be carried at that energy.", "For the coupling and the range of masses, a band is taken as a parabola in each direction, which understates α and the polaron's mass where it flattens further out. Where it doesn't reach the phonons' energy, the parabola is fitted where it comes nearest to that, and is rough. In the coupling, a split-off band counts by its Boltzmann factor at 300 K, or is left out if it's over 0.04 eV away and flat in some direction. A polaron's mass is the conductivity mass times the factor that Feynman's whole solution gives for the ellipsoid that best fits its band.", "The remaining notes are on the crystal's structure and ground state.", "Learned potentials relaxed some other structures of this formula and put them higher, and DFT didn't calculate them, so one may still be lower."]}, "run_times": {"this_property": ["r²SCAN DFPT Γ-point phonons, permittivity and Born charges with their ground state (12 atoms, 72 k-points, further k-points of its own for the field's response): 15 s on 16 vCPUs (AMD EPYC).", "r²SCAN single point with band energies, 5 runs (12 atoms, 72 k-points): from 7 s (bands at 1 k-point) to 16 s (bands at 99 k-points) on 4 vCPUs (AMD EPYC), summing to 52 s.", "Together these used 7.5 vCPU-minutes."]}}